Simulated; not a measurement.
{"formula": "CsCuPuSe3", "space_group": "Cmcm", "property": "electric field gradients and quadrupole couplings", "method": {"name": "r²SCAN+rVV10", "program": "dft", "known_error": "In our tests on 74 crystals, none a known magnet or with a U, 83 quadrupole couplings lay typically 10% from the measured ones, but small ones can be far off, and in four salts with nearly degenerate d orbitals Fe's Mössbauer splittings were mostly 1.6 to 3 times too large."}, "notes": ["The gradients are for atoms at rest. Vzz is the tensor's principal value of largest size. A coupling is the size of eQVzz/h, for the isotope's tabulated quadrupole moment Q (Stone, IAEA, INDC(NDS)-0833, 2021). A site's number counts its element's sites in the structure's order.", "Spin–orbit coupling is left out, which can move the gradients at and beside Pu. In our tests it moved some heavy elements' by next to nothing, and Bi's in Bi₂Se₃ by over half.", "The gradients are those of the magnetic state, whose order, uneven filling of the orbitals or slight distortion can give a site a gradient or an asymmetry that the structure's symmetry forbids. Where it makes a site's atoms differ, the largest is given. An NQR line leaves out the hyperfine field of that order, which would split it.", "The remaining notes are on the crystal's structure and ground state.", "A partly filled 5f shell has several states in r²SCAN, and a calculation can end in one that is up to 0.1 eV per atom above the lowest, with another gap and another ranking of the magnetic orders.", "r²SCAN puts the filled 5f levels of plutonium too high and the empty ones too low, so the real gap may be much wider than r²SCAN's.", "r²SCAN+rVV10 can choose the wrong magnetic order, or give one to a crystal that really has none."], "caution": "The crystal's structure or ground state is in some doubt; see the notes after the results.", "structure": {"cell": {"a": 4.14, "b": 15.605, "c": 10.691}, "sites": [["Cs", "4c", 0, 0.2582, 0.25], ["Cu", "4c", 0, 0.5355, 0.25], ["Pu", "4a", 0, 0, 0], ["Se", "4c", 0, 0.9454, 0.25], ["Se", "8f", 0, 0.3829, 0.5583]], "relaxed_in": "r²SCAN+rVV10", "starting_structure": "a guess, made by putting other elements into another crystal's structure, and relaxing or resizing it with learned potentials"}, "values": {"sites": {"Cs": {"Vzz_1e21_V_per_m2": 5.92, "asymmetry": 0.7, "isotope": "133Cs", "quadrupole_coupling_size_MHz": 0.491, "highest_NQR_line_MHz": 0.1}, "Cu": {"Vzz_1e21_V_per_m2": 0.184, "asymmetry": 0.48, "Vzz_axis": "along a", "isotope": "63Cu", "quadrupole_coupling_size_MHz": 0.981, "highest_NQR_line_MHz": 0.509}, "Pu": {"Vzz_1e21_V_per_m2": null}, "Se1": {"Vzz_1e21_V_per_m2": 11.4, "asymmetry": 0.48}, "Se2": {"Vzz_1e21_V_per_m2": 8.4, "asymmetry": 0.28}}}, "ground_state": {"method": "r²SCAN+rVV10", "program": "dft", "energy_above_hull_meV_per_atom": 0, "magnetic_order": "antiferromagnetic", "kind_of_order_is_decided_in_this_method": false}, "notes_on_the_results": {"notes": ["In 10²¹ V/m², Vzz comes out as −17.8 (asymmetry 0.57) at Pu. That isn't given as a value, since the f shell may be partly filled, and this calculation can't be relied on for which of its orbitals are filled.", "By Löwdin's projections, Cu's d orbitals hold 9.72 electrons, and dxy + dx²−y² − (dxz + dyz)/2 − dz² is −0.02, with z along the axis of Vzz. These counts move charge from anions to cations, so they compare only between sites with like neighbours, and to about 0.03 electron. A positive imbalance makes Vzz more positive, but uneven p orbitals, which aren't counted, often outweigh it.", "The remaining notes are on the crystal's structure and ground state.", "The ground state's moments on plutonium are the spins alone, without the orbital moments that spin–orbit coupling brings. The real moments on plutonium, and their order, may be quite different, or they may vanish.", "The magnetic order is undecided, since the lowest states are too close to rank with confidence.", "The ground state's band edges weren't searched for again with spin–orbit coupling, so its gap with that may be too wide."]}, "run_times": {"this_property": ["r²SCAN+rVV10 single point with electric field gradients (24 atoms, 60 k-points, spin-polarised): 25 min on 16 vCPUs (Intel Xeon).", "r²SCAN+rVV10 single point (24 atoms, 60 k-points, spin-polarised): 21 min on 16 vCPUs (Intel Xeon).", "Together these used 12 vCPU-hours."]}}